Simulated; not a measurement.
{"formula": "IrAg2Sn8", "space_group": "P-1", "property": "relaxed structure and formation energy", "method": {"name": "r²SCAN", "program": "dft", "known_error": "On alloys and other crystals with few anions or none in our tests, it missed measured formation enthalpies by 0.05 eV per atom and volumes by 1.5% on average. Its competing phases and elements may have used any of our builds. Put on one zero, their energies agreed within 0.13 meV per atom in nine of ten, but about one magnetic run in fifty ended in another state."}, "notes": ["The values with spin–orbit coupling rest on a further run, with no atom moved. All the others leave it out.", "The hull is built from a list of measured and predicted phases of these elements, in the same method. Most of those were relaxed by a learned potential and then loosely by DFT, which in a few left the potential's cell as it was.", "In our tests the cohesive energies of 22 transition metals missed by 0.4 eV per atom on average, and a compound carries its elements' errors in proportion.", "The states at the Fermi level are averaged over about 0.1 eV.", "A label such as Sn1 counts that element's sites, in the structure's order.", "The formation energy is relative to fcc Ir, fcc Ag and grey Sn.", "Our list of phases has no other structure of this formula, so none was compared.", "r²SCAN puts grey tin, the reference for Sn, about 0.1 eV per atom too far below white tin, the metal (against the real difference in Mehl et al., arXiv:2010.07168). So a metal's formation energy can be about 0.1 eV too high for each Sn atom, as our fit to measured intermetallics also finds, with a wide scatter. That changes its energy above the hull only where elemental Sn is a competing phase."], "structure": {"cell": {"a": 4.605, "b": 7.592, "c": 8.218, "alpha": 81.34, "beta": 88.62, "gamma": 88.57}, "sites": [["Ir", "1a", 0, 0, 0], ["Ag", "2i", 0.4226, 0.1881, 0.4644], ["Sn", "2i", 0.0736, 0.9009, 0.3346], ["Sn", "2i", 0.0885, 0.3613, 0.9059], ["Sn", "2i", 0.4252, 0.5438, 0.3182], ["Sn", "2i", 0.4876, 0.8597, 0.8731]], "relaxed_in": "r²SCAN", "before_relaxation": {"source": "a calculated one from the Alexandria database", "space_group": "P-1", "cell": {"a": 4.608, "b": 7.612, "c": 8.373, "alpha": 81.3, "beta": 88.8, "gamma": 89.26}, "sites": [["Ir", "1a", 0, 0, 0], ["Ag", "2i", 0.4428, 0.188, 0.4619], ["Sn", "2i", 0.0539, 0.9034, 0.3333], ["Sn", "2i", 0.0891, 0.363, 0.9059], ["Sn", "2i", 0.4229, 0.5448, 0.318], ["Sn", "2i", 0.4858, 0.8567, 0.8745]]}}, "values": {"formation_energy_eV_per_atom": 0.05, "energy_above_hull_meV_per_atom": 132, "cohesive_energy_eV_per_atom": 3.49, "band_gap_eV": 0.0, "states_at_fermi_level_per_eV_per_atom": 0.4, "unenhanced_sommerfeld_coefficient_mJ_per_K2_per_mol_of_atoms": 0.95, "density_g_per_cm3": 7.94, "volume_Å3_per_atom": 25.81, "magnetic_order": "none", "formation_energy_with_spin_orbit_eV_per_atom": 0.056, "band_gap_with_spin_orbit_eV": 0.0, "states_at_fermi_level_with_spin_orbit_per_eV_per_atom": 0.4, "dimensions_of_bonding": 3, "is_polar": false, "nearest_neighbours_Å": {"Ir–Sn": 2.71, "Ag–Sn": 2.79}, "neighbours": {"Ir": "8 Sn (2 at 2.71, 4 at 2.77 and 2 at 2.89 Å) [cube]", "Ag": "6 Sn at 2.79 to 3.07 Å and 1 Ag at 2.90 Å", "Sn1": "1 Ir at 2.77 Å, 3 Ag (1 at 2.82, 1 at 2.89 and 1 at 3.07 Å) and 5 Sn at 3.06 to 3.46 Å", "Sn2": "1 Ir at 2.77 Å and 6 Sn at 2.89 to 3.50 Å", "Sn3": "2 Ag at 2.79 and 3.01 Å and 4 Sn at 2.90 to 3.14 Å", "Sn4": "2 Ir at 2.71 and 2.89 Å, 1 Ag at 2.87 Å and 5 Sn at 3.00 to 3.50 Å"}, "lowest_mixture_of_other_formulas": [{"formula": "Sn", "share_of_atoms": 0.545}, {"formula": "IrSn2", "space_group": "Fm-3m", "share_of_atoms": 0.273, "formation_energy_eV_per_atom": -0.298, "structure_is_from": "the Materials Project"}, {"formula": "Ag", "share_of_atoms": 0.182}], "energy_above_that_mixture_meV_per_atom": 132}, "notes_on_the_results": {"notes": ["DFT reaches this structure both by itself and after a learned potential has taken the relaxation's first steps. No distortion of lower symmetry was looked for, except any that an order of spins or orbitals brings, so the crystal may be unstable against one.", "No moments survive from a start with parallel spins."]}, "run_times": {"relaxation_and_ground_state": ["The learned potential PET-MAD, first guess at the structure, which DFT may not use (11 atoms): 11 s on 4 vCPUs (Intel Xeon).", "r²SCAN single point, 2 runs (11 atoms, 36 k-points, spin-polarised): 23 to 24 s each on 4 vCPUs (Intel Xeon).", "r²SCAN single point, 3 runs (11 atoms): from 9 s (120 k-points, light settings) to 28 s (330 k-points) on 16 vCPUs (Intel Xeon), summing to 52 s.", "r²SCAN relaxation, 2 runs (11 atoms): 12 s (54 k-points, 4 steps) and 58 s (144 k-points, 7 steps) on 16 vCPUs (Intel Xeon).", "r²SCAN single point with band energies (11 atoms, 168 k-points, bands at 427 k-points): 23 s on 16 vCPUs (AMD EPYC).", "r²SCAN single point with density of states (11 atoms, 72 k-points, 576-point k-mesh for the density of states): 18 s on 16 vCPUs (Intel Xeon).", "r²SCAN+SOC single point with density of states (11 atoms, 72 k-points, 576-point k-mesh for the density of states): 2.0 min on 16 vCPUs (Intel Xeon).", "Together these used 80 vCPU-minutes."]}}